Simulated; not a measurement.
{"series": "Core levels after a step on several surfaces: first Hf(MeCp)₂Me(OMe) binds at X–H and loses Me as CH₄; and in this step the grafted group loses OMe as MeOH to another X–H", "what_changes": "the surface", "about": "These values are gathered from the members' own records, and the series may have further members that aren't given here. A pair of members is compared in the methods that have both. The methods disagree on it if two put it in opposite orders, each by more than any stated margin, and it's otherwise too close to tell if one is within that margin. Signs are counted likewise. A percentage is null where the mean size is within the margin. Agreement between methods doesn't show that they're right.", "quantities": [{"quantity": "Hf 4f7/2 binding energy from the clean face's vacuum level, in eV", "methods_and_checks": ["Plane-wave PAW DFT in VASP 6.6.1, as the difference of total energies with and without a core hole, corrected on a surface for the hole's periodic images. Each functional takes the same structure, which r²SCAN+rVV10 in our DFT code relaxed, mostly from a learned potential's proposal. Each element's binding energies are tied to one measured line, so the functionals' agreement on their size shows little, and it's their changes between members that test them. The runs have a frozen core, and on our test molecules r²SCAN's 2p shifts of Al, Si, P and S were on average 6 to 7% larger than all-electron PySCF's, by up to 0.6 eV, and some metals' were off by as large a share or more. A small shift whose initial- and final-state parts nearly cancel can be off by a larger one. A member with unlike atoms of an element gives the sort that its note names. Unless the quantity names an element, that atom can be of another element from one member to the next, as the one that binds comes first. Outside metals each face has its own zero, its vacuum level, so a change of binding energy between faces includes that of their potentials, and spectra wouldn't show it as it stands. Members can differ in their site and coverage, and their own records have the known errors."], "members": [{"member": "amorphous SiO₂ with 4.1 OH per nm²", "note": "4f7/2 of Hf in C12H14Hf, bonded to 10 C, and to 2 O of the surface; its sort is unchecked against measurements", "r²SCAN": 21.97, "HSE06": 21.87, "PBEsol": 21.66}, {"member": "hydroxylated monoclinic HfO₂(-111), with 2.3 terminal OH and 2.3 bridging OH per nm²", "note": "4f7/2 of Hf in C12H14Hf, bonded to 10 C, and to 2 O of the surface; its own record has a doubt; its sort is unchecked against measurements", "r²SCAN": 21.28, "HSE06": 21.21, "PBEsol": 20.97}], "agreement": {"margin": 0.1, "all methods": {"on_each_member's_sign": {"agree": 2, "disagree": 0}, "on_each_pair's_order": {"agree": 1, "disagree": 0}}, "HSE06 against r²SCAN": {"on_each_member's_sign": {"agree": 2, "disagree": 0}, "on_each_pair's_order": {"agree": 1, "disagree": 0}, "mean_difference": -0.085, "mean_absolute_difference_as_percent_of_the_mean_size": 0.4, "mean_absolute_difference_in_changes_between_members_as_percent_of_their_mean_size": 4.3}, "PBEsol against r²SCAN": {"on_each_member's_sign": {"agree": 2, "disagree": 0}, "on_each_pair's_order": {"agree": 1, "disagree": 0}, "mean_difference": -0.31, "mean_absolute_difference_as_percent_of_the_mean_size": 1.4, "mean_absolute_difference_in_changes_between_members_as_percent_of_their_mean_size": 0.0}}}, {"quantity": "C 1s binding energy from the clean face's vacuum level, in eV", "methods_and_checks": ["Plane-wave PAW DFT in VASP 6.6.1, as the difference of total energies with and without a core hole, corrected on a surface for the hole's periodic images. Each functional takes the same structure, which r²SCAN+rVV10 in our DFT code relaxed, mostly from a learned potential's proposal. Each element's binding energies are tied to one measured line, so the functionals' agreement on their size shows little, and it's their changes between members that test them. The runs have a frozen core, and on our test molecules r²SCAN's 2p shifts of Al, Si, P and S were on average 6 to 7% larger than all-electron PySCF's, by up to 0.6 eV, and some metals' were off by as large a share or more. A small shift whose initial- and final-state parts nearly cancel can be off by a larger one. A member with unlike atoms of an element gives the sort that its note names. Unless the quantity names an element, that atom can be of another element from one member to the next, as the one that binds comes first. Outside metals each face has its own zero, its vacuum level, so a change of binding energy between faces includes that of their potentials, and spectra wouldn't show it as it stands. Members can differ in their site and coverage, and their own records have the known errors."], "members": [{"member": "amorphous SiO₂ with 4.1 OH per nm²", "note": "1s of C in C12H14Hf, bonded to H, 2 C and Hf; its sort is unchecked against measurements", "r²SCAN": 290.16, "HSE06": 290.26, "PBEsol": 290.21}, {"member": "hydroxylated monoclinic HfO₂(-111), with 2.3 terminal OH and 2.3 bridging OH per nm²", "note": "1s of C in C12H14Hf, bonded to H, 2 C and Hf; its own record has a doubt; its sort is unchecked against measurements", "r²SCAN": 289.66, "HSE06": 289.76, "PBEsol": 289.68}], "agreement": {"margin": 0.1, "all methods": {"on_each_member's_sign": {"agree": 2, "disagree": 0}, "on_each_pair's_order": {"agree": 1, "disagree": 0}}, "HSE06 against r²SCAN": {"on_each_member's_sign": {"agree": 2, "disagree": 0}, "on_each_pair's_order": {"agree": 1, "disagree": 0}, "mean_difference": 0.1, "mean_absolute_difference_as_percent_of_the_mean_size": 0.0, "mean_absolute_difference_in_changes_between_members_as_percent_of_their_mean_size": 0.0}, "PBEsol against r²SCAN": {"on_each_member's_sign": {"agree": 2, "disagree": 0}, "on_each_pair's_order": {"agree": 1, "disagree": 0}, "mean_difference": 0.035, "mean_absolute_difference_as_percent_of_the_mean_size": 0.0, "mean_absolute_difference_in_changes_between_members_as_percent_of_their_mean_size": 6.0}}}, {"quantity": "shift from the substrate's own line, of a surface atom that the species has changed, in eV", "methods_and_checks": ["Plane-wave PAW DFT in VASP 6.6.1, as the difference of total energies with and without a core hole, corrected on a surface for the hole's periodic images. Each functional takes the same structure, which r²SCAN+rVV10 in our DFT code relaxed, mostly from a learned potential's proposal. Each element's binding energies are tied to one measured line, so the functionals' agreement on their size shows little, and it's their changes between members that test them. The runs have a frozen core, and on our test molecules r²SCAN's 2p shifts of Al, Si, P and S were on average 6 to 7% larger than all-electron PySCF's, by up to 0.6 eV, and some metals' were off by as large a share or more. A small shift whose initial- and final-state parts nearly cancel can be off by a larger one. A member with unlike atoms of an element gives the sort that its note names. Unless the quantity names an element, that atom can be of another element from one member to the next, as the one that binds comes first. Outside metals each face has its own zero, its vacuum level, so a change of binding energy between faces includes that of their potentials, and spectra wouldn't show it as it stands. Members can differ in their site and coverage, and their own records have the known errors."], "members": [{"member": "amorphous SiO₂ with 4.1 OH per nm²", "note": "1s of surface O bonded to Si, and to Hf of the species; its sort is unchecked against measurements", "r²SCAN": -1.73, "HSE06": -1.75, "PBEsol": -1.63}, {"member": "hydroxylated monoclinic HfO₂(-111), with 2.3 terminal OH and 2.3 bridging OH per nm²", "note": "1s of surface O bonded to Hf, and to Hf of the species; its own record has a doubt; its sort is unchecked against measurements", "r²SCAN": -0.66, "HSE06": -0.71, "PBEsol": -0.65}], "agreement": {"margin": 0.1, "all methods": {"on_each_member's_sign": {"agree": 2, "disagree": 0}, "on_each_pair's_order": {"agree": 1, "disagree": 0}}, "HSE06 against r²SCAN": {"on_each_member's_sign": {"agree": 2, "disagree": 0}, "on_each_pair's_order": {"agree": 1, "disagree": 0}, "mean_difference": -0.035, "mean_absolute_difference_as_percent_of_the_mean_size": 2.9, "mean_absolute_difference_in_changes_between_members_as_percent_of_their_mean_size": 2.8}, "PBEsol against r²SCAN": {"on_each_member's_sign": {"agree": 2, "disagree": 0}, "on_each_pair's_order": {"agree": 1, "disagree": 0}, "mean_difference": 0.055, "mean_absolute_difference_as_percent_of_the_mean_size": 4.6, "mean_absolute_difference_in_changes_between_members_as_percent_of_their_mean_size": 8.4}}}]}